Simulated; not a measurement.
{"formula": "Rb2PdSb2", "space_group": "Cmcm", "property": "Bader charges", "method": {"name": "r²SCAN+rVV10, with Bader's analysis of the density", "program": "our DFT code", "known_error": "In our tests on over 100 crystals, our DFT code's and VASP's mean charges of an element differed by 0.01 e in the median, and by about 0.3 e at most, in perchlorates, where our DFT code's match a calculation with all the electrons."}, "notes": ["A Bader charge is not an oxidation state: in a salt it's usually smaller, and in an alloy it also counts how the atoms share the space.", "Our own script averages the atoms' charges, and gives any maximum of the density on a bond between two like atoms of a non-metal or metalloid to those atoms.", "The values leave out spin–orbit coupling.", "The remaining notes are on the crystal's structure and ground state.", "Without spin–orbit coupling, a narrow gap in r²SCAN+rVV10 of a compound of Sb, Te, Hg or Tl can be too wide as well as too narrow."], "structure": {"cell": {"a": 7.161, "b": 14.882, "c": 6.51}, "sites": [["Rb", "4c", 0, 0.1972, 0.25], ["Rb", "4c", 0, 0.599, 0.25], ["Pd", "4a", 0, 0, 0], ["Sb", "8g", 0.1959, 0.8939, 0.25]], "relaxed_in": "r²SCAN+rVV10", "starting_structure": "a calculated one, made by putting other elements into a structure from the Materials Project or the Crystallography Open Database and relaxing it with the learned potential PET-OMat"}, "values": {"mean_charges_e": {"Rb": 0.75, "Pd": -0.52, "Sb": -0.49}, "mean_basin_volumes_Å3": {"Rb": 30.1, "Pd": 24.3, "Sb": 44.5}}, "ground_state": {"method": "r²SCAN+rVV10", "program": "our DFT code", "energy_above_hull_meV_per_atom": 0, "magnetic_order": "none"}, "run_times": {"this_property": ["Our DFT code, r²SCAN+rVV10 single point with Bader charges (10 atoms, 120 k-points): 36 s on 4 vCPUs (Intel Xeon)."]}}